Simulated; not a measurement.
{"formula": "AcCrAsO6", "space_group": "C2", "property": "relaxed structure and formation energy", "method": {"name": "r²SCAN+U (U = 1 eV on Cr)", "program": "dft", "known_error": "On oxides and halides with a U in our tests, it missed measured formation enthalpies by 0.03 eV per atom and volumes by 1% on average."}, "notes": ["A learned potential took the relaxation's first steps, and DFT finished it. No distortion of lower symmetry was looked for, except any that an order of spins or orbitals brings, so the crystal may be unstable against one.", "The values with spin–orbit coupling rest on a further run, with no atom moved and the spins started along c. All the others leave it out.", "The hull is built from a list of measured and predicted phases of these elements, in the same method. Most of those were relaxed by a learned potential and then loosely by DFT, which in a few left the potential's cell as it was.", "The energies of the metals with a U, and of O₂, F₂ and Cl₂, each have a shift that is fitted to measured formation enthalpies.", "A label such as O1 counts that element's sites, in the structure's order.", "Our list of phases has no other structure of this formula, so none was compared.", "Actinium has no stable isotope, so this crystal is radioactive.", "Its gap is called direct or indirect in the zone of the magnetic cell, which is 4 times as large as the crystal's primitive cell and folds its bands.", "In our tests on oxides, the gap in r²SCAN with a U missed measured ones by 0.5 eV on average, and was about as often too wide as too narrow.", "r²SCAN+U can choose the wrong magnetic order, or give one to a crystal that really has none.", "With a U, an order of the d orbitals can distort a crystal far more than it really does."], "caution": "Some of these results are doubtful; see the notes after them.", "structure": {"cell": {"a": 5.066, "b": 8.555, "c": 5.362, "beta": 91.54}, "sites": [["Cr", "2a", 0, 0, 0], ["Ac", "2b", 0, 0.3297, 0.5], ["As", "2a", 0, 0.6579, 0], ["O", "4c", 0.1145, 0.8189, 0.1951], ["O", "4c", 0.1846, 0.5205, 0.1966], ["O", "4c", 0.2045, 0.1298, 0.1995]], "relaxed_in": "r²SCAN+U (U = 1 eV on Cr)", "before_relaxation": {"source": "a calculated one from the Alexandria database", "space_group": "P312", "cell": {"a": 5.083, "c": 5.378}, "sites": [["Cr", "1a", 0, 0, 0], ["Ac", "1d", "1/3", "2/3", 0.5], ["As", "1e", "2/3", "1/3", 0], ["O", "6l", 0.3459, 0.0586, 0.8003]]}}, "values": {"formation_energy_eV_per_atom": -2.435, "energy_above_hull_meV_per_atom": 88, "band_gap_eV": 1.16, "gap_is_direct": true, "least_direct_gap_eV": 1.16, "density_g_per_cm3": 6.43, "volume_Å3_per_atom": 12.9, "magnetic_order": "antiferromagnetic", "kind_of_order_is_decided_in_this_method": true, "net_moment_μB_per_formula_unit": 0.0, "formation_energy_with_spin_orbit_eV_per_atom": -2.433, "band_gap_with_spin_orbit_eV": 1.15, "dimensions_of_bonding": 3, "is_polar": true, "nearest_neighbours_Å": {"As–O": 1.82, "Cr–O": 1.84, "Ac–O": 2.5}, "neighbours": {"Cr": "6 O (2 at 1.84 and 4 at 1.95 Å) [CrO₆ octahedron, angles 75 to 106°]", "Ac": "6 O (2 at 2.50, 2 at 2.51 and 2 at 2.58 Å) [AcO₆ octahedron, angles 82 to 99°; 2 more O at 3.36 Å]", "As": "6 O (4 at 1.82 and 2 at 1.88 Å) [AsO₆ octahedron, angles 81 to 100°]", "O1": "1 As at 1.82 Å, 1 Cr at 1.95 Å (As–O–Cr 102°) and 1 Ac at 2.51 Å", "O2": "1 As at 1.82 Å, 1 Cr at 1.95 Å (As–O–Cr 99°) and 1 Ac at 2.50 Å", "O3": "1 Cr at 1.84 Å, 1 As at 1.88 Å (Cr–O–As 101°) and 1 Ac at 2.58 Å"}, "shortest_distances_of_other_pairs_Å": {"Cr–Ac": 3.89}, "lowest_mixture_of_other_formulas": [{"formula": "AcAsO4", "space_group": "P2_1/c", "share_of_atoms": 0.667, "formation_energy_eV_per_atom": -2.746, "structure_is_by_analogy": true}, {"formula": "CrO2", "space_group": "P4_2/mnm", "share_of_atoms": 0.333, "formation_energy_eV_per_atom": -2.077, "structure_is_from": "the Materials Project"}], "energy_above_that_mixture_meV_per_atom": 88}, "notes_on_the_results": {"notes": ["The crystal's relaxation began in space group P312 with 9 atoms in the primitive cell, and didn't keep that symmetry.", "Through its 6 O, Cr shares edges with 3 As, and corners with 6 Ac. Through its 6 O, Ac shares corners with 6 Cr and 6 As. Through its 6 O, As shares edges with 3 Cr, and corners with 6 Ac.", "The formation energy is relative to Cr's fitted energy, fcc Ac, black As (not its usual form) and O₂'s fitted energy.", "Occupations of the d shells' natural orbitals, out of 1 for each spin, with U = 1 eV on Cr: Cr, majority 0.98, 0.97, 0.42, 0.37, 0.35 and minority 0.33, 0.32, 0.21, 0.14, 0.11.", "The electrons with a U may settle in several states, and this is the lowest that a search found in this cell. The orbitals with a U have less symmetry than the starting structure, and the atoms were free to follow."]}, "run_times": {"relaxation_and_ground_state": ["The learned potential PET-OMat, first guess at the structure, which DFT may not use (9 atoms): 10 s on 4 vCPUs (AMD EPYC).", "r²SCAN+U single point, 16 runs: from 16 s (9 atoms, 60 k-points, light settings) to 88 s (18 atoms, 30 k-points, spin-polarised, light settings) on 4 vCPUs (Intel Xeon), summing to 14 min.", "r²SCAN+U single point, 4 runs (36 atoms, spin-polarised): from 33 s (16 k-points, light settings) to 2.2 min (96 k-points) on 16 vCPUs (Intel Xeon), summing to 4.1 min.", "r²SCAN+U search for the lowest filling of the orbitals, 3 runs (spin-polarised, light settings): from 66 s (36 atoms, 9 k-points) to 2.8 min (9 atoms, 3×3×3 k-mesh) on 4 vCPUs (Intel Xeon), summing to 5.3 min.", "r²SCAN+U relaxation, 6 runs (spin-polarised): from 35 s (9 atoms, 384 k-points, 2 steps) to 8.2 min (18 atoms, 192 k-points, 4 steps) on 16 vCPUs, summing to 15 min.", "r²SCAN+U single point with band energies, 3 runs (36 atoms, spin-polarised): from 56 s (16 k-points, bands at 11 k-points) to 5.0 min (96 k-points, bands at 42 k-points) on 16 vCPUs (Intel Xeon), summing to 8.6 min.", "r²SCAN+U+SOC single point with band energies (36 atoms, 16 k-points, bands at 11 k-points): 11 min on 16 vCPUs (Intel Xeon).", "Together these used 12 vCPU-hours."]}}